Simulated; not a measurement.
{"formula": "CaSiF6", "space_group": "Fm-3m", "property": "band gap", "method": {"name": "HSE06, without phonons or spin–orbit coupling, but for the values that name the coupling", "program": "dft"}, "structure": {"cell": {"a": 7.866}, "sites": [["Ca", "4a", 0, 0, 0], ["Si", "4b", 0.5, 0.5, 0.5], ["F", "24e", 0.2851, 0, 0]], "relaxed_in": "r²SCAN", "starting_structure": "a calculated one, made by putting other elements into a structure from the Materials Project or the Crystallography Open Database and relaxing it with the learned potential PET-OMat"}, "values": {"band_gap_eV": 9.72, "gap_type": "direct", "valence_top_at": "Γ", "conduction_bottom_at": "Γ", "least_direct_gap_eV": 9.72, "band_gap_with_spin_orbit_eV": 9.71}, "ground_state": {"method": "r²SCAN", "program": "dft", "energy_above_hull_meV_per_atom": 0, "band_gap_eV": 8.33, "magnetic_order": "none"}, "notes_on_the_results": {"notes": ["The gap with spin–orbit coupling is HSE06's, less the 0.01 eV that the coupling takes from the gap in r²SCAN on this structure."], "on_the_method": {"known_error": "In our tests on 19 halides to which it gave over 6 eV, HSE06 was 2 eV narrower than the measured gap on average."}}, "run_times": {"this_property": ["HSE06 single point (8 atoms, 4×4×4 k-mesh): 6 s on 16 vCPUs (AMD EPYC).", "r²SCAN+SOC single point with band energies (8 atoms, 4×4×4 k-mesh, with a search for the band edges over many further k-points): 6 s on 16 vCPUs (AMD EPYC).", "Together these used 3.2 vCPU-minutes.", "Of these, the runs added for a study of the band edges with spin–orbit coupling (methods run: r²SCAN+SOC) used 96 vCPU-seconds.", "A calculation may also rest on runs that weren't added for it."]}}